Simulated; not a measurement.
{"material": "Bi(0001) on Ta₂O₅(111) (B-type pentoxide structure)", "family": "metal films on oxides and halides", "design": {"metal": "Bi(0001)", "substrate": "Ta2O5(111)"}, "interface": "Bi(0001) on Ta₂O₅(111) (B-type pentoxide structure)", "metal_structure": "α-arsenic", "model": "A clean film on a clean face, at 0 K. It is strained to a common cell with at least six of its atoms to a layer, and never to a smaller one or a multiple of that, even where the two lattices match, so it usually meets the face at many different sites. The work of adhesion is the work to part them, or twice the metal's surface energy if that is less. The contact angle follows from it by the Young–Dupré equation.", "method": "r²SCAN+rVV10 with PAW at 450 eV, in the DFT code. The learned potential PET-MAD searched for the face's reconstruction and the film's placing, and DFT relaxed the lowest that it found, with the ceramic's lower half held and the film's outer layers rigid. There is no dipole correction. Each material's crystal and surface energy, and an insulator's band edges, were calculated once beforehand, and aren't among this design's timed runs.", "check_against_measurements": {"summary": "The work of adhesion was compared with published wetting, mostly read at second hand (Harding 1970, Ogino 1973, Li 1992, Gladkikh 2015, and others). Nearly all is of liquid drops, whose works were divided by 0.78, the median ratio of the liquids' measured tensions to the calculated surface energies. On 46 pairs, changes were 0.73 J/m² off, against 0.84 for predicting none, but changes of substrate alone were no better than predicting none, and Fe, Co and Ni on silica came out about 1 J/m² too low. So the least change is supported only for a change of metal. A single contact angle, fitted to all pairs, does better, at 0.60. Pairs that reacted in the laboratory were left out, though some are allowed here, such as Ti on MgO. The angle was not scored, and the height and the barrier are unchecked. Three pairs that were found later, on Y₂O₃ and BaTiO₃, were missed by 0.4 to 0.6 J/m², and leave those figures nearly as they are. Only 16 of the listed crystals were compared, so the rest are unchecked, as are films of Sb, Bi and compounds.", "properties": {"work of adhesion": {"bar": "missed, with an error in a change of 0.73 J/m² where at most 0.45 was allowed, and 73% of signs right where 80% were needed", "least_change_taken_as_resolved": "0.8 J/m²"}}, "failed": {"a work of adhesion's change between two substrates": "an error in a change of 0.68 J/m², against a bar of 0.45 and 0.60 for predicting no change"}}, "known_limit": "The work to part is the strained film's, while the metal's surface energy is the unstrained one. The contact angle, the cap on the work of adhesion and any interface energy therefore mix the two, and may be biased where the strain changes the film's area by over 5%, as it does in this cell. The size of that bias wasn't calculated.", "warnings": ["To fit the cell, the film is strained by over 7% in one direction, far more than a thick film would hold. The work to part is that strained film's, while the metal's surface energy, which sets the contact angle and caps the work of adhesion, is the unstrained one.", "A barrier below about 1 eV may be no barrier at all, since r²SCAN's Fermi level stops near its own conduction edge, which lies up to 0.8 eV below HSE06's.", "There is no Hubbard U, and no spin unless the metal is a magnet, so electrons that pass to the oxide's cations are poorly described.", "There is no spin–orbit coupling, which weakens the bonds of metallic bismuth, and lowers the conduction edge of a compound of lead or bismuth."], "work_of_adhesion_J_per_m2": 0.33, "work_to_part_J_per_m2": 0.33, "work_to_part_before_sides_relax_J_per_m2": 0.38, "work_to_part_by_PET_MAD_J_per_m2": 0.15, "given_back_as_sides_relax_J_per_m2": {"film": 0.01, "ceramic": 0.04}, "contact_angle_degrees": 86, "metal_surface_energy_J_per_m2": 0.31, "ceramic_surface_energy_mean_of_both_faces_J_per_m2": 1.17, "first_layer_above_highest_ceramic_atom_angstrom": 2.42, "first_layer_to_nearest_ceramic_atom": {"Bi–O": {"least_angstrom": 3.0, "mean_angstrom": 3.26, "film_atoms": 6, "film_atoms_near_the_least": 5, "near_means_within_angstrom": 0.35}, "Bi–Ta": {"least_angstrom": 3.25, "mean_angstrom": 3.81, "film_atoms": 6, "film_atoms_near_the_least": 2, "near_means_within_angstrom": 0.35}}, "in_the_top_angstrom_of_a_cell_of_the_bare_face": "5 O and 2 Ta", "area_angstrom2": 100.1, "film_principal_strains": [0.0185, -0.0741], "angle_as_laid_between_film_shortest_in_plane_bond_and_face_shortest_repeat_degrees": 0.0, "k_mesh": [4, 2, 1], "electron_barrier_with_HSE06_edges_eV": 0.96, "ceramic_HSE06_gap_on_its_mesh_eV": 4.79, "barrier_range_over_the_middle_atoms_eV": 0.41, "barrier_definition": "The bulk's HSE06 conduction edge, lined up on the electrostatic potential at the slab's middle atoms, less the slab's r²SCAN+rVV10 Fermi level. The range is the span of those atoms' line-ups. That span is between single sites of a thin, relaxed slab, and isn't the mean's error. In 173 test designs the innermost atoms alone moved the mean by at most about 0.25 eV.", "bulk_HSE06_and_r2SCAN_edges_seconds_on_16_CPUs": 100, "crystals": ["Ta₂O₅ is indexed in C2/c, with a = 12.782 Å, b = 4.846 Å, c = 5.512 Å, β = 104.2°, as DFT relaxed it. It started from the Crystallography Open Database's entry 1528678, of Nb2O5, which PET-MAD relaxed first.", "Bi is indexed in R-3m, with a = 4.521 Å, c = 12.034 Å, as DFT relaxed it. It started from the Crystallography Open Database's entry 9009658, which PET-MAD relaxed first."], "structure_relaxed_by_PET_MAD": {"cell_angstrom": [[-0.453, 7.325, 0.0], [-13.669, 0.0, 0.0], [0.0, 0.0, 33.379]], "elements": ["O", "O", "O", "O", "O", "O", "Ta", "Ta", "O", "O", "Ta", "Ta", "O", "O", "O", "O", "Ta", "Ta", "O", "O", "Ta", "Ta", "O", "O", "O", "O", "O", "O", "O", "O", "O", "O", "O", "O", "Ta", "Ta", "O", "O", "Ta", "Ta", "O", "O", "O", "O", "Ta", "Ta", "O", "O", "Ta", "Ta", "O", "O", "O", "O", "O", "O", "O", "O", "O", "O", "O", "O", "Ta", "Ta", "O", "O", "Ta", "Ta", "O", "O", "O", "O", "Ta", "Ta", "O", "O", "Ta", "Ta", "O", "O", "O", "O", "O", "O", "Bi", "Bi", "Bi", "Bi", "Bi", "Bi", "Bi", "Bi", "Bi", "Bi", "Bi", "Bi", "Bi", "Bi", "Bi", "Bi", "Bi", "Bi", "Bi", "Bi", "Bi", "Bi", "Bi", "Bi", "Bi", "Bi", "Bi", "Bi", "Bi", "Bi", "Bi", "Bi", "Bi", "Bi", "Bi", "Bi"], "positions_angstrom": [[-4.192, 1.044, 5.5], [-11.027, 1.044, 5.5], [-13.609, 6.979, 5.936], [-6.774, 6.979, 5.936], [-6.248, 2.85, 6.247], [-13.083, 2.85, 6.247], [-4.344, 2.67, 6.421], [-11.179, 2.67, 6.421], [-2.36, 2.781, 6.409], [-9.194, 2.781, 6.409], [-4.764, 6.576, 6.381], [-11.599, 6.576, 6.381], [-4.421, 4.797, 5.952], [-11.256, 4.797, 5.952], [-1.029, 4.953, 7.202], [-7.863, 4.953, 7.202], [-0.874, 3.128, 7.468], [-7.709, 3.128, 7.468], [-2.901, 6.97, 7.013], [-9.735, 6.97, 7.013], [-1.045, 6.835, 7.433], [-7.88, 6.835, 7.433], [-5.647, 6.394, 7.989], [-12.482, 6.394, 7.989], [-4.453, 2.05, 8.139], [-11.288, 2.05, 8.139], [-0.198, 1.28, 8.318], [-7.032, 1.28, 8.318], [-6.246, 3.772, 9.036], [-13.081, 3.772, 9.036], [-1.99, 3.111, 9.109], [-8.824, 3.111, 9.109], [-1.056, 6.126, 9.492], [-7.891, 6.126, 9.492], [-5.827, 5.528, 9.813], [-12.662, 5.528, 9.813], [-3.92, 5.445, 9.83], [-10.754, 5.445, 9.83], [-5.615, 1.891, 9.84], [-12.45, 1.891, 9.84], [-5.28, 0.135, 10.263], [-12.114, 0.135, 10.263], [-2.404, 0.711, 10.404], [-9.238, 0.711, 10.404], [-2.496, 6.288, 10.816], [-9.333, 6.284, 10.808], [-4.23, 2.729, 10.816], [-11.064, 2.726, 10.821], [-2.306, 2.683, 10.834], [-9.141, 2.676, 10.836], [-0.255, 2.055, 11.194], [-7.097, 2.053, 11.194], [-6.14, 5.068, 11.575], [-12.991, 5.062, 11.568], [-1.883, 4.407, 11.648], [-8.709, 4.402, 11.645], [-1.103, 6.904, 12.372], [-7.938, 6.904, 12.377], [-3.671, 6.091, 12.561], [-10.52, 6.097, 12.492], [-2.502, 1.776, 12.659], [-9.348, 1.772, 12.698], [-0.247, 1.365, 13.228], [-7.116, 1.364, 13.228], [-5.261, 1.22, 13.656], [-12.081, 1.219, 13.718], [-0.433, 5.066, 13.201], [-7.245, 5.066, 13.202], [-7.101, 3.24, 13.497], [-0.27, 3.24, 13.497], [-3.725, 3.399, 14.706], [-10.579, 3.438, 14.654], [-3.403, 1.62, 14.246], [-10.209, 1.62, 14.318], [-5.774, 5.417, 14.3], [-12.618, 5.43, 14.268], [-3.788, 5.515, 14.28], [-10.629, 5.484, 14.197], [-1.879, 5.339, 14.467], [-8.715, 5.336, 14.434], [-1.369, 1.218, 14.73], [-8.199, 1.229, 14.767], [-3.956, 7.192, 15.166], [-10.762, 7.109, 15.139], [-8.251, 5.606, 17.654], [-6.173, 9.232, 17.707], [-12.831, 5.563, 17.707], [-10.782, 9.228, 17.783], [-17.384, 5.487, 17.853], [-15.332, 9.249, 17.743], [-10.567, 6.701, 19.363], [-8.497, 10.435, 19.324], [-15.116, 6.742, 19.387], [-13.091, 10.422, 19.416], [-6.049, 6.741, 19.384], [-17.641, 10.316, 19.481], [-8.055, 7.727, 22.256], [-5.55, 4.064, 22.256], [-12.611, 7.727, 22.256], [-10.107, 4.064, 22.256], [-17.168, 7.727, 22.256], [-14.663, 4.064, 22.256], [-7.904, 5.285, 23.868], [-5.852, 8.947, 23.868], [-12.46, 5.285, 23.868], [-10.408, 8.947, 23.868], [-17.017, 5.285, 23.868], [-14.965, 8.947, 23.868], [-10.258, 6.506, 26.267], [-8.206, 10.168, 26.267], [-14.814, 6.506, 26.267], [-12.762, 10.168, 26.267], [-5.701, 6.506, 26.267], [-17.318, 10.168, 26.267], [-8.055, 7.727, 27.88], [-5.55, 4.064, 27.88], [-12.611, 7.727, 27.88], [-10.107, 4.064, 27.88], [-17.168, 7.727, 27.88], [-14.663, 4.064, 27.88]]}, "structure_relaxed_by_DFT": {"cell_angstrom": [[-0.453, 7.325, 0.0], [-13.669, 0.0, 0.0], [0.0, 0.0, 33.379]], "elements": ["O", "O", "O", "O", "O", "O", "Ta", "Ta", "O", "O", "Ta", "Ta", "O", "O", "O", "O", "Ta", "Ta", "O", "O", "Ta", "Ta", "O", "O", "O", "O", "O", "O", "O", "O", "O", "O", "O", "O", "Ta", "Ta", "O", "O", "Ta", "Ta", "O", "O", "O", "O", "Ta", "Ta", "O", "O", "Ta", "Ta", "O", "O", "O", "O", "O", "O", "O", "O", "O", "O", "O", "O", "Ta", "Ta", "O", "O", "Ta", "Ta", "O", "O", "O", "O", "Ta", "Ta", "O", "O", "Ta", "Ta", "O", "O", "O", "O", "O", "O", "Bi", "Bi", "Bi", "Bi", "Bi", "Bi", "Bi", "Bi", "Bi", "Bi", "Bi", "Bi", "Bi", "Bi", "Bi", "Bi", "Bi", "Bi", "Bi", "Bi", "Bi", "Bi", "Bi", "Bi", "Bi", "Bi", "Bi", "Bi", "Bi", "Bi", "Bi", "Bi", "Bi", "Bi", "Bi", "Bi"], "positions_angstrom": [[-4.192, 1.044, 5.5], [-11.027, 1.044, 5.5], [-13.609, 6.979, 5.936], [-6.774, 6.979, 5.936], [-6.248, 2.85, 6.247], [-13.083, 2.85, 6.247], [-4.344, 2.67, 6.421], [-11.179, 2.67, 6.421], [-2.36, 2.781, 6.409], [-9.194, 2.781, 6.409], [-4.764, 6.576, 6.381], [-11.599, 6.576, 6.381], [-4.421, 4.797, 5.952], [-11.256, 4.797, 5.952], [-1.029, 4.953, 7.202], [-7.863, 4.953, 7.202], [-0.874, 3.128, 7.468], [-7.709, 3.128, 7.468], [-2.901, 6.97, 7.013], [-9.735, 6.97, 7.013], [-1.045, 6.835, 7.433], [-7.88, 6.835, 7.433], [-5.647, 6.394, 7.989], [-12.482, 6.394, 7.989], [-4.453, 2.05, 8.139], [-11.288, 2.05, 8.139], [-0.198, 1.28, 8.318], [-7.032, 1.28, 8.318], [-6.246, 3.772, 9.036], [-13.081, 3.772, 9.036], [-1.99, 3.111, 9.109], [-8.824, 3.111, 9.109], [-1.056, 6.126, 9.492], [-7.891, 6.126, 9.492], [-5.827, 5.528, 9.813], [-12.662, 5.528, 9.813], [-3.92, 5.445, 9.83], [-10.754, 5.445, 9.83], [-5.615, 1.891, 9.84], [-12.45, 1.891, 9.84], [-5.28, 0.135, 10.263], [-12.114, 0.135, 10.263], [-2.404, 0.711, 10.404], [-9.238, 0.711, 10.404], [-2.503, 6.289, 10.836], [-9.335, 6.283, 10.824], [-4.232, 2.732, 10.813], [-11.067, 2.721, 10.824], [-2.307, 2.68, 10.838], [-9.139, 2.671, 10.847], [-0.253, 2.068, 11.169], [-7.094, 2.068, 11.164], [-6.136, 5.071, 11.567], [-12.993, 5.055, 11.555], [-1.891, 4.409, 11.634], [-8.71, 4.405, 11.63], [-1.098, 6.902, 12.334], [-7.935, 6.904, 12.342], [-3.668, 6.126, 12.559], [-10.529, 6.124, 12.472], [-2.47, 1.808, 12.665], [-9.283, 1.816, 12.721], [-0.243, 1.357, 13.222], [-7.125, 1.361, 13.223], [-5.237, 1.232, 13.587], [-12.066, 1.226, 13.704], [-0.439, 5.063, 13.197], [-7.238, 5.067, 13.205], [-7.072, 3.247, 13.491], [-0.262, 3.242, 13.489], [-3.74, 3.426, 14.662], [-10.616, 3.468, 14.587], [-3.429, 1.635, 14.232], [-10.222, 1.632, 14.344], [-5.787, 5.46, 14.299], [-12.638, 5.478, 14.236], [-3.788, 5.538, 14.294], [-10.64, 5.496, 14.18], [-1.882, 5.361, 14.447], [-8.724, 5.345, 14.394], [-1.34, 1.18, 14.7], [-8.157, 1.192, 14.757], [-3.962, 7.225, 15.159], [-10.761, 7.113, 15.122], [-8.121, 5.554, 17.484], [-6.05, 9.173, 17.535], [-12.739, 5.512, 17.574], [-10.677, 9.191, 17.589], [-17.278, 5.415, 17.711], [-15.237, 9.219, 17.607], [-10.448, 6.664, 19.19], [-8.382, 10.382, 19.152], [-15.027, 6.709, 19.257], [-12.986, 10.375, 19.28], [-5.942, 6.698, 19.246], [-17.554, 10.264, 19.357], [-8.074, 7.705, 21.913], [-5.57, 4.043, 21.913], [-12.63, 7.705, 21.913], [-10.126, 4.043, 21.913], [-17.187, 7.705, 21.913], [-14.682, 4.043, 21.913], [-7.923, 5.264, 23.526], [-5.871, 8.926, 23.526], [-12.48, 5.264, 23.526], [-10.428, 8.926, 23.526], [-17.036, 5.264, 23.526], [-14.984, 8.926, 23.526], [-10.277, 6.484, 25.924], [-8.225, 10.147, 25.924], [-14.833, 6.484, 25.924], [-12.781, 10.147, 25.924], [-5.72, 6.484, 25.924], [-17.338, 10.147, 25.924], [-8.074, 7.705, 27.537], [-5.57, 4.043, 27.537], [-12.63, 7.705, 27.537], [-10.126, 4.043, 27.537], [-17.187, 7.705, 27.537], [-14.682, 4.043, 27.537]]}, "run_times": ["search of a film's placings with PET-MAD (120 atoms): 133 s on 16 vCPUs (AMD EPYC).", "r²SCAN+rVV10 relaxation of a slab, 5 runs (36 to 120 atoms): 48 to 333 s each on 16 vCPUs (AMD EPYC).", "r²SCAN+rVV10 levels of a slab (120 atoms): 86 s on 16 vCPUs (AMD EPYC)."]}